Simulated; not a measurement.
{"formula": "CrV2Se4S2", "space_group": "P3m1", "property": "magnetic ground state among collinear orders", "method": {"name": "r²SCAN+rVV10", "program": "dft", "known_error": "On metals of V to Ni other than oxides and halides in our tests, it told rightly whether a magnet has a net moment or is an antiferromagnet in 82 of 96, made strong magnets' net moments 14% too large on average, and gave moments to 13 of 22 that have no magnetic order. Its competing phases and elements may have used any of our builds. Put on one zero, their energies agreed within 0.13 meV per atom in nine of ten, but about one magnetic run in fifty ended in another state."}, "notes": ["The moments are spins alone, and a site's is that within a sphere whose radius is about 0.4 of its atom's shortest bond.", "A label such as V1 counts that element's sites, in the structure's order.", "The polarisation is averaged over about 0.1 eV.", "Moments that are too large can reverse the polarisation's sign, as they do in iron.", "In our tests, without rVV10, r²SCAN made most magnetic metals' net moments too large, a few by over half. A weak moment can be several times too large, and even a large one may not be real.", "Without a U, r²SCAN+rVV10 can turn an insulating sulfide or selenide with moments into a metal, as r²SCAN did GaV₄S₈ in our tests, though most such metals had no gap in HSE06 either."], "caution": "Some of these results are doubtful; see the notes after them.", "structure": {"cell": {"a": 3.299, "c": 19.284}, "sites": [["Cr", "1a", 0, 0, 0], ["V", "1a", 0, 0, 0.3472], ["V", "1b", "1/3", "2/3", 0.6808], ["Se", "1a", 0, 0, 0.5985], ["Se", "1a", 0, 0, 0.7633], ["Se", "1b", "1/3", "2/3", 0.2647], ["Se", "1b", "1/3", "2/3", 0.4296], ["S", "1b", "1/3", "2/3", 0.0736], ["S", "1b", "1/3", "2/3", 0.9262]], "relaxed_in": "r²SCAN+rVV10", "starting_structure": "a calculated one from the Alexandria database"}, "values": {"magnetic_order": "ferrimagnetic", "kind_of_order_is_decided_in_this_method": false, "net_moment_μB_per_formula_unit": 0.05, "magnetisation_T": 0.003, "site_moments_μB": {"Cr": 2.28, "V1": -1.02, "V2": -1.01, "Se1": 0.09, "Se2": 0.08, "Se3": 0.09, "Se4": 0.09, "S1": -0.2, "S2": -0.2}, "spin_polarisation_at_fermi_level_percent": 73, "list_of_orders": [{"order": "spins opposed in all of the Cr–V2 pairs at 6.44 Å, all of the Cr–V1 pairs at 6.71 Å and all of the V1–V2 pairs at 6.72 Å", "energy_meV_per_magnetic_atom": -1.2}, {"order": "the ground state's order (spins opposed in all of the Cr–V2 pairs at 6.44 Å, all of the Cr–V1 pairs at 6.71 Å and none of the V1–V2 pairs at 6.72 Å)", "energy_meV_per_magnetic_atom": -1.1}, {"order": "spins opposed in none of the Cr–V2 pairs at 6.44 Å, all of the Cr–V1 pairs at 6.71 Å and all of the V1–V2 pairs at 6.72 Å", "energy_meV_per_magnetic_atom": -0.8}, {"order": "parallel spins", "energy_meV_per_magnetic_atom": 0}]}, "ground_state": {"method": "r²SCAN+rVV10", "program": "dft", "energy_above_hull_meV_per_atom": 133}, "notes_on_the_results": {"notes": ["By their coarse meshes of k-points, the list's energies can be several meV off.", "The magnetic order is undecided, since the lowest states are too close to rank with confidence. One of them has a net moment of 2.0 μB per formula unit, and the values are for another. Spins are parallel out to 5.71 Å, and opposed in all of the Cr–V2 pairs at 6.44 Å and in none of the Cr–Cr pairs at 6.60 Å.", "This is the lowest state found from 24 collinear starts. The list's distances and energies, per Cr or V atom, are from rougher runs with fewer k-points, on the structure relaxed from parallel spins. With the two compared states relaxed and with the full k-points, this state lies 1.2 meV per Cr or V atom below parallel spins. The list leaves out further states, from −0.7 up.", "The Cr and V ions lie on a symmetry axis and, by a rough count from the net moment, may have their d level partly filled, and no run started from a Jahn–Teller distortion that alternates from ion to ion. So r²SCAN+rVV10 could have missed a gap that needs such a distortion, or an order of the orbitals or charges.", "It isn't a half-metal: the minority spin has a gap of 0.44 eV, but the Fermi level lies 0.09 eV below it."]}}